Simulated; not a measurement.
{"material": "Al(111) on Al₂O₃(11−20) (corundum structure)", "family": "metal films on oxides and halides", "design": {"metal": "Al(111)", "substrate": "Al2O3(11-20)"}, "interface": "Al(111) on Al₂O₃(11−20) (corundum structure)", "metal_structure": "fcc", "model": "A clean film on a clean face, at 0 K. It is strained to a common cell with at least six of its atoms to a layer, and never to a smaller one or a multiple of that, even where the two lattices match, so it usually meets the face at many different sites. The work of adhesion is the work to part them, or twice the metal's surface energy if that is less. The contact angle follows from it by the Young–Dupré equation.", "method": "r²SCAN+rVV10 with PAW at 450 eV, in the DFT code. The learned potential PET-MAD searched for the face's reconstruction and the film's placing, and DFT relaxed the lowest that it found, with the ceramic's lower half held and the film's outer layers rigid. There is no dipole correction. Each material's crystal and surface energy, and an insulator's band edges, were calculated once beforehand, and aren't among this design's timed runs.", "check_against_measurements": {"summary": "The work of adhesion was compared with published wetting, mostly read at second hand (Harding 1970, Ogino 1973, Li 1992, Gladkikh 2015, and others). Nearly all is of liquid drops, whose works were divided by 0.78, the median ratio of the liquids' measured tensions to the calculated surface energies. On 46 pairs, changes were 0.73 J/m² off, against 0.84 for predicting none, but changes of substrate alone were no better than predicting none, and Fe, Co and Ni on silica came out about 1 J/m² too low. So the least change is supported only for a change of metal. A single contact angle, fitted to all pairs, does better, at 0.60. Pairs that reacted in the laboratory were left out, though some are allowed here, such as Ti on MgO. The angle was not scored, and the height and the barrier are unchecked. Three pairs that were found later, on Y₂O₃ and BaTiO₃, were missed by 0.4 to 0.6 J/m², and leave those figures nearly as they are. Only 16 of the listed crystals were compared, so the rest are unchecked, as are films of Sb, Bi and compounds.", "properties": {"work of adhesion": {"bar": "missed, with an error in a change of 0.73 J/m² where at most 0.45 was allowed, and 73% of signs right where 80% were needed", "least_change_taken_as_resolved": "0.8 J/m²"}}, "failed": {"a work of adhesion's change between two substrates": "an error in a change of 0.68 J/m², against a bar of 0.45 and 0.60 for predicting no change"}}, "work_of_adhesion_J_per_m2": 1.07, "work_to_part_J_per_m2": 1.07, "work_to_part_before_sides_relax_J_per_m2": 2.02, "work_to_part_by_PET_MAD_J_per_m2": 0.77, "given_back_as_sides_relax_J_per_m2": {"film": 0.3, "ceramic": 0.65}, "contact_angle_degrees": 88, "metal_surface_energy_J_per_m2": 1.03, "ceramic_surface_energy_mean_of_both_faces_J_per_m2": 2.51, "first_layer_above_highest_ceramic_atom_angstrom": 1.79, "first_layer_to_nearest_ceramic_atom": {"Al–O": {"least_angstrom": 1.79, "mean_angstrom": 2.38, "film_atoms": 15, "film_atoms_near_the_least": 9, "near_means_within_angstrom": 0.35}, "Al–Al": {"least_angstrom": 2.81, "mean_angstrom": 3.01, "film_atoms": 15, "film_atoms_near_the_least": 13, "near_means_within_angstrom": 0.35}}, "in_the_top_angstrom_of_a_cell_of_the_bare_face": "3 O and 4 Al", "area_angstrom2": 106.8, "film_principal_strains": [0.0497, -0.0161], "angle_as_laid_between_film_shortest_in_plane_bond_and_face_shortest_repeat_degrees": 28.2, "k_mesh": [5, 2, 1], "electron_barrier_with_HSE06_edges_eV": 2.72, "ceramic_HSE06_gap_on_its_mesh_eV": 8.16, "barrier_range_over_the_middle_atoms_eV": 0.47, "barrier_definition": "The bulk's HSE06 conduction edge, lined up on the electrostatic potential at the slab's middle atoms, less the slab's r²SCAN+rVV10 Fermi level. The range is the span of those atoms' line-ups. That span is between single sites of a thin, relaxed slab, and isn't the mean's error. In 173 test designs the innermost atoms alone moved the mean by at most about 0.25 eV.", "bulk_HSE06_and_r2SCAN_edges_seconds_on_16_CPUs": 27, "structure_relaxed_by_PET_MAD": {"cell_angstrom": [[0.521, 5.094, 0.0], [-20.958, 0.0, 0.0], [0.0, 0.0, 28.672]], "elements": ["O", "O", "O", "O", "O", "O", "O", "O", "O", "Al", "Al", "Al", "Al", "Al", "Al", "Al", "Al", "Al", "Al", "Al", "Al", "O", "O", "O", "O", "O", "O", "O", "O", "O", "O", "O", "O", "O", "O", "O", "O", "O", "O", "Al", "Al", "Al", "Al", "Al", "Al", "Al", "Al", "Al", "Al", "Al", "Al", "O", "O", "O", "O", "O", "O", "O", "O", "O", "O", "O", "O", "O", "O", "O", "O", "O", "O", "Al", "Al", "Al", "Al", "Al", "Al", "Al", "Al", "Al", "Al", "Al", "Al", "O", "O", "O", "O", "O", "O", "O", "O", "O", "O", "O", "O", "O", "O", "O", "O", "O", "O", "Al", "Al", "Al", "Al", "Al", "Al", "Al", "Al", "Al", "Al", "Al", "Al", "O", "O", "O", "O", "O", "O", "O", "O", "O", "Al", "Al", "Al", "Al", "Al", "Al", "Al", "Al", "Al", "Al", "Al", "Al", "Al", "Al", "Al", "Al", "Al", "Al", "Al", "Al", "Al", "Al", "Al", "Al", "Al", "Al", "Al", "Al", "Al", "Al", "Al", "Al", "Al", "Al", "Al", "Al", "Al", "Al", "Al", "Al", "Al", "Al", "Al", "Al", "Al", "Al", "Al", "Al", "Al", "Al", "Al", "Al", "Al", "Al", "Al", "Al", "Al", "Al", "Al", "Al"], "positions_angstrom": [[-1.228, 5.091, 5.5], [-8.213, 5.091, 5.5], [-15.199, 5.091, 5.5], [-4.003, 1.808, 5.752], [-10.989, 1.808, 5.752], [-17.975, 1.808, 5.752], [-5.955, 3.285, 5.753], [-12.941, 3.285, 5.753], [-19.927, 3.285, 5.753], [-2.392, 1.327, 6.387], [-9.378, 1.327, 6.387], [-16.364, 1.327, 6.387], [-0.582, 3.762, 6.388], [-7.568, 3.762, 6.388], [-14.554, 3.762, 6.388], [-4.218, 3.486, 6.476], [-11.204, 3.486, 6.476], [-18.19, 3.486, 6.476], [-5.741, 1.606, 6.475], [-12.727, 1.606, 6.475], [-19.713, 1.606, 6.475], [-0.517, 1.777, 7.044], [-7.503, 1.777, 7.044], [-14.489, 1.777, 7.044], [-2.457, 3.316, 7.046], [-9.443, 3.316, 7.046], [-16.429, 3.316, 7.046], [-4.719, 5.094, 7.277], [-11.705, 5.094, 7.277], [-18.691, 5.094, 7.277], [-4.98, 2.546, 7.971], [-11.966, 2.546, 7.971], [-18.952, 2.546, 7.971], [-0.229, 4.333, 8.097], [-7.215, 4.333, 8.097], [-14.201, 4.333, 8.097], [-2.744, 0.761, 8.097], [-9.729, 0.761, 8.097], [-16.715, 0.761, 8.097], [-5.553, 4.073, 8.82], [-12.538, 4.073, 8.82], [-19.524, 4.073, 8.82], [-4.406, 1.021, 8.821], [-11.392, 1.021, 8.821], [-18.378, 1.021, 8.821], [-0.939, 1.064, 8.76], [-7.925, 1.064, 8.76], [-14.911, 1.064, 8.76], [-2.034, 4.03, 8.76], [-9.02, 4.03, 8.76], [-16.006, 4.03, 8.76], [-6.23, 0.78, 9.521], [-13.216, 0.78, 9.521], [-20.202, 0.78, 9.521], [-3.728, 4.314, 9.521], [-10.714, 4.314, 9.521], [-17.7, 4.314, 9.521], [-1.486, 2.547, 9.713], [-8.472, 2.547, 9.713], [-15.458, 2.547, 9.713], [-1.746, 0.004, 10.288], [-8.736, 0.001, 10.28], [-15.716, -0.004, 10.275], [-3.997, 1.759, 10.494], [-10.988, 1.752, 10.485], [-17.961, 1.75, 10.484], [-5.971, 3.345, 10.488], [-12.942, 3.339, 10.484], [-19.933, 3.334, 10.492], [-2.3, 1.503, 11.196], [-9.306, 1.498, 11.165], [-16.267, 1.496, 11.159], [-0.667, 3.602, 11.193], [-7.667, 3.594, 11.163], [-14.629, 3.589, 11.158], [-4.164, 3.606, 11.188], [-11.163, 3.604, 11.182], [-18.134, 3.574, 11.174], [-5.793, 1.518, 11.179], [-12.77, 1.484, 11.184], [-19.772, 1.489, 11.194], [-0.495, 1.771, 11.918], [-7.496, 1.794, 11.883], [-14.45, 1.761, 11.888], [-2.482, 3.341, 11.899], [-9.482, 3.323, 11.893], [-16.434, 3.294, 11.879], [-4.76, 5.116, 12.134], [-11.704, 5.09, 12.161], [-18.652, 5.072, 12.128], [-4.984, 2.582, 12.689], [-11.968, 2.541, 12.687], [-18.955, 2.51, 12.686], [-0.217, 4.357, 12.899], [-7.267, 4.326, 12.91], [-14.213, 4.317, 12.862], [-2.756, 0.77, 12.91], [-9.719, 0.764, 12.873], [-16.665, 0.761, 12.889], [-5.558, 4.104, 13.587], [-12.504, 4.002, 13.655], [-19.464, 4.023, 13.615], [-4.46, 1.099, 13.66], [-11.439, 1.078, 13.662], [-18.355, 1.002, 13.602], [-0.907, 1.075, 13.597], [-7.964, 1.116, 13.502], [-14.89, 1.072, 13.525], [-2.074, 4.07, 13.547], [-9.05, 4.004, 13.534], [-15.965, 3.974, 13.503], [-6.328, 0.932, 14.281], [-13.337, 0.602, 14.37], [-20.115, 0.724, 14.315], [-3.798, 4.362, 14.308], [-10.606, 4.473, 14.373], [-17.615, 4.149, 14.248], [-1.493, 2.592, 14.326], [-8.652, 2.494, 14.428], [-15.282, 2.579, 14.414], [-19.535, 8.581, 16.534], [-19.104, 6.034, 16.153], [-22.017, 7.772, 16.114], [-21.986, 5.2, 16.351], [-25.311, 4.007, 16.122], [-24.261, 6.535, 16.488], [-28.441, 4.524, 16.355], [-26.761, 6.989, 15.968], [-31.252, 4.841, 16.242], [-29.633, 7.168, 16.153], [-34.108, 5.299, 16.232], [-32.407, 7.617, 16.238], [-36.951, 5.623, 16.277], [-35.197, 8.084, 16.143], [-38.026, 8.284, 15.926], [-20.145, 5.22, 18.618], [-18.418, 7.505, 18.647], [-22.934, 5.543, 18.726], [-21.201, 7.933, 18.682], [-25.692, 5.792, 18.559], [-23.957, 8.228, 18.617], [-28.37, 6.215, 18.522], [-26.725, 8.537, 18.581], [-31.138, 6.533, 18.588], [-29.492, 8.881, 18.544], [-33.896, 6.907, 18.51], [-32.778, 4.168, 18.519], [-36.654, 7.246, 18.474], [-35.552, 4.524, 18.596], [-38.354, 4.808, 18.459], [-19.949, 6.84, 20.868], [-18.83, 4.123, 20.868], [-22.709, 7.179, 20.868], [-21.59, 4.463, 20.868], [-25.469, 7.519, 20.868], [-24.349, 4.802, 20.868], [-28.228, 7.859, 20.868], [-27.109, 5.142, 20.868], [-30.988, 8.198, 20.868], [-29.868, 5.481, 20.868], [-33.748, 8.538, 20.868], [-32.628, 5.821, 20.868], [-36.507, 8.877, 20.868], [-35.388, 6.161, 20.868], [-38.147, 6.5, 20.868], [-19.776, 8.538, 23.172], [-18.656, 5.821, 23.172], [-22.536, 8.877, 23.172], [-21.416, 6.161, 23.172], [-25.816, 4.123, 23.172], [-24.176, 6.5, 23.172], [-28.575, 4.463, 23.172], [-26.935, 6.84, 23.172], [-31.335, 4.802, 23.172], [-29.695, 7.179, 23.172], [-34.095, 5.142, 23.172], [-32.455, 7.519, 23.172], [-36.854, 5.481, 23.172], [-35.214, 7.859, 23.172], [-37.974, 8.198, 23.172]]}, "structure_relaxed_by_DFT": {"cell_angstrom": [[0.521, 5.094, 0.0], [-20.958, 0.0, 0.0], [0.0, 0.0, 28.672]], "elements": ["O", "O", "O", "O", "O", "O", "O", "O", "O", "Al", "Al", "Al", "Al", "Al", "Al", "Al", "Al", "Al", "Al", "Al", "Al", "O", "O", "O", "O", "O", "O", "O", "O", "O", "O", "O", "O", "O", "O", "O", "O", "O", "O", "Al", "Al", "Al", "Al", "Al", "Al", "Al", "Al", "Al", "Al", "Al", "Al", "O", "O", "O", "O", "O", "O", "O", "O", "O", "O", "O", "O", "O", "O", "O", "O", "O", "O", "Al", "Al", "Al", "Al", "Al", "Al", "Al", "Al", "Al", "Al", "Al", "Al", "O", "O", "O", "O", "O", "O", "O", "O", "O", "O", "O", "O", "O", "O", "O", "O", "O", "O", "Al", "Al", "Al", "Al", "Al", "Al", "Al", "Al", "Al", "Al", "Al", "Al", "O", "O", "O", "O", "O", "O", "O", "O", "O", "Al", "Al", "Al", "Al", "Al", "Al", "Al", "Al", "Al", "Al", "Al", "Al", "Al", "Al", "Al", "Al", "Al", "Al", "Al", "Al", "Al", "Al", "Al", "Al", "Al", "Al", "Al", "Al", "Al", "Al", "Al", "Al", "Al", "Al", "Al", "Al", "Al", "Al", "Al", "Al", "Al", "Al", "Al", "Al", "Al", "Al", "Al", "Al", "Al", "Al", "Al", "Al", "Al", "Al", "Al", "Al", "Al", "Al", "Al", "Al"], "positions_angstrom": [[-1.228, 5.091, 5.5], [-8.213, 5.091, 5.5], [-15.199, 5.091, 5.5], [-4.003, 1.808, 5.752], [-10.989, 1.808, 5.752], [-17.975, 1.808, 5.752], [-5.955, 3.285, 5.753], [-12.941, 3.285, 5.753], [-19.927, 3.285, 5.753], [-2.392, 1.327, 6.387], [-9.378, 1.327, 6.387], [-16.364, 1.327, 6.387], [-0.582, 3.762, 6.388], [-7.568, 3.762, 6.388], [-14.554, 3.762, 6.388], [-4.218, 3.486, 6.476], [-11.204, 3.486, 6.476], [-18.19, 3.486, 6.476], [-5.741, 1.606, 6.475], [-12.727, 1.606, 6.475], [-19.713, 1.606, 6.475], [-0.517, 1.777, 7.044], [-7.503, 1.777, 7.044], [-14.489, 1.777, 7.044], [-2.457, 3.316, 7.046], [-9.443, 3.316, 7.046], [-16.429, 3.316, 7.046], [-4.719, 5.094, 7.277], [-11.705, 5.094, 7.277], [-18.691, 5.094, 7.277], [-4.98, 2.546, 7.971], [-11.966, 2.546, 7.971], [-18.952, 2.546, 7.971], [-0.229, 4.333, 8.097], [-7.215, 4.333, 8.097], [-14.201, 4.333, 8.097], [-2.744, 0.761, 8.097], [-9.729, 0.761, 8.097], [-16.715, 0.761, 8.097], [-5.553, 4.073, 8.82], [-12.538, 4.073, 8.82], [-19.524, 4.073, 8.82], [-4.406, 1.021, 8.821], [-11.392, 1.021, 8.821], [-18.378, 1.021, 8.821], [-0.939, 1.064, 8.76], [-7.925, 1.064, 8.76], [-14.911, 1.064, 8.76], [-2.034, 4.03, 8.76], [-9.02, 4.03, 8.76], [-16.006, 4.03, 8.76], [-6.23, 0.78, 9.521], [-13.216, 0.78, 9.521], [-20.202, 0.78, 9.521], [-3.728, 4.314, 9.521], [-10.714, 4.314, 9.521], [-17.7, 4.314, 9.521], [-1.486, 2.547, 9.713], [-8.472, 2.547, 9.713], [-15.458, 2.547, 9.713], [-1.746, 0.005, 10.269], [-8.736, 0.001, 10.26], [-15.714, -0.002, 10.257], [-3.993, 1.765, 10.473], [-10.983, 1.758, 10.464], [-17.954, 1.757, 10.464], [-5.976, 3.34, 10.466], [-12.947, 3.334, 10.463], [-19.937, 3.331, 10.47], [-2.302, 1.503, 11.198], [-9.305, 1.498, 11.17], [-16.264, 1.499, 11.166], [-0.665, 3.604, 11.197], [-7.669, 3.594, 11.168], [-14.628, 3.592, 11.166], [-4.164, 3.605, 11.19], [-11.16, 3.603, 11.186], [-18.132, 3.576, 11.182], [-5.794, 1.52, 11.185], [-12.772, 1.487, 11.188], [-19.769, 1.494, 11.193], [-0.494, 1.773, 11.902], [-7.498, 1.79, 11.874], [-14.451, 1.764, 11.883], [-2.482, 3.344, 11.888], [-9.479, 3.325, 11.884], [-16.431, 3.305, 11.871], [-4.756, 5.114, 12.104], [-11.705, 5.091, 12.136], [-18.656, 5.08, 12.099], [-4.984, 2.583, 12.658], [-11.967, 2.544, 12.654], [-18.947, 2.52, 12.653], [-0.213, 4.357, 12.868], [-7.26, 4.321, 12.876], [-14.205, 4.321, 12.833], [-2.762, 0.771, 12.878], [-9.727, 0.765, 12.838], [-16.672, 0.773, 12.863], [-5.554, 4.109, 13.569], [-12.494, 4.001, 13.642], [-19.468, 4.022, 13.615], [-4.459, 1.105, 13.651], [-11.444, 1.088, 13.655], [-18.363, 1.007, 13.585], [-0.899, 1.074, 13.579], [-7.972, 1.104, 13.5], [-14.895, 1.073, 13.534], [-2.076, 4.076, 13.54], [-9.042, 4.013, 13.536], [-15.957, 3.993, 13.499], [-6.315, 0.934, 14.237], [-13.328, 0.602, 14.349], [-20.11, 0.739, 14.28], [-3.808, 4.367, 14.29], [-10.612, 4.477, 14.349], [-17.619, 4.171, 14.22], [-1.498, 2.589, 14.297], [-8.664, 2.488, 14.407], [-15.279, 2.596, 14.401], [-19.551, 8.602, 16.51], [-19.174, 6.037, 16.142], [-21.998, 7.755, 16.082], [-22.017, 5.183, 16.276], [-25.333, 4.037, 16.118], [-24.245, 6.553, 16.476], [-28.366, 4.49, 16.285], [-26.755, 6.886, 15.997], [-31.23, 4.82, 16.233], [-29.6, 7.189, 16.149], [-34.107, 5.266, 16.222], [-32.399, 7.611, 16.177], [-36.943, 5.603, 16.255], [-35.224, 8.024, 16.155], [-38.05, 8.297, 15.915], [-20.18, 5.204, 18.625], [-18.425, 7.441, 18.583], [-22.941, 5.537, 18.696], [-21.2, 7.898, 18.672], [-25.699, 5.734, 18.521], [-23.923, 8.235, 18.594], [-28.365, 6.188, 18.509], [-26.701, 8.456, 18.542], [-31.11, 6.481, 18.53], [-29.478, 8.847, 18.518], [-33.884, 6.863, 18.495], [-32.758, 4.164, 18.507], [-36.656, 7.225, 18.492], [-35.545, 4.468, 18.535], [-38.383, 4.763, 18.441], [-19.947, 6.838, 20.852], [-18.827, 4.122, 20.852], [-22.706, 7.178, 20.852], [-21.587, 4.461, 20.852], [-25.466, 7.518, 20.852], [-24.346, 4.801, 20.852], [-28.226, 7.857, 20.852], [-27.106, 5.14, 20.852], [-30.985, 8.197, 20.852], [-29.866, 5.48, 20.852], [-33.745, 8.536, 20.852], [-32.625, 5.82, 20.852], [-36.504, 8.876, 20.852], [-35.385, 6.159, 20.852], [-38.144, 6.499, 20.852], [-19.773, 8.536, 23.155], [-18.654, 5.82, 23.155], [-22.533, 8.876, 23.155], [-21.413, 6.159, 23.155], [-25.813, 4.122, 23.155], [-24.173, 6.499, 23.155], [-28.573, 4.461, 23.155], [-26.932, 6.838, 23.155], [-31.332, 4.801, 23.155], [-29.692, 7.178, 23.155], [-34.092, 5.14, 23.155], [-32.452, 7.518, 23.155], [-36.852, 5.48, 23.155], [-35.211, 7.857, 23.155], [-37.971, 8.197, 23.155]]}, "run_times": ["search of a film's placings with PET-MAD (180 atoms): 137 s on 16 vCPUs (Intel Xeon).", "r²SCAN+rVV10 relaxation of a slab, 5 runs (60 to 180 atoms): 108 to 579 s each on 16 vCPUs (AMD EPYC, Intel Xeon).", "r²SCAN+rVV10 levels of a slab (180 atoms): 142 s on 16 vCPUs (Intel Xeon)."]}